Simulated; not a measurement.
{"formula": "YMgSn", "space_group": "P-62m", "property": "magnetic ground state among collinear orders", "method": {"name": "r²SCAN", "program": "dft", "known_error": "On metals with no moment on V to Ni or in an f shell in our tests, it told rightly whether a magnet has a net moment or is an antiferromagnet in 4 of 7, gave moments to 7 of 18 that have no magnetic order, and made weak magnets' moments several times too large. Its competing phases and elements may have used any of our builds. Put on one zero, their energies agreed within 0.13 meV per atom in nine of ten, but about one magnetic run in fifty ended in another state."}, "notes": ["The moments are spins alone, and a site's is that within a sphere whose radius is about 0.4 of its atom's shortest bond.", "The values with spin–orbit coupling rest on a further run, with no atom moved and the spins started along c. All the others leave it out.", "r²SCAN can give a metal moments that are too large, or that the real one lacks, and can choose the wrong order."], "caution": "Some of these results are doubtful; see the notes after them.", "structure": {"cell": {"a": 7.717, "c": 4.445}, "sites": [["Y", "3f", 0.4051, 0, 0], ["Mg", "3g", 0.7489, 0, 0.5], ["Sn", "1a", 0, 0, 0], ["Sn", "2d", "1/3", "2/3", 0.5]], "relaxed_in": "r²SCAN", "starting_structure": "a calculated one from the Alexandria database"}, "values": {"magnetic_order": "ferromagnetic", "kind_of_order_is_decided_in_this_method": true, "net_moment_μB_per_formula_unit": 0.86, "magnetisation_T": 0.13, "site_moments_μB": {"Y": 0.28, "Mg": 0.07}, "spin_polarisation_at_fermi_level_percent": -8, "with_spin_orbit": {"sizes_of_spin_moments_μB": {"Y": 0.28}, "net_spin_moment_μB_per_formula_unit": 0.86}, "without_it_on_the_same_k_points": {"sizes_of_spin_moments_μB": {"Y": 0.28}, "net_spin_moment_μB_per_formula_unit": 0.86}, "list_of_orders": [{"order": "parallel spins", "energy_meV_per_magnetic_atom": 0}, {"order": "spins opposed in half of the Y–Y pairs at 4.44 Å", "energy_meV_per_magnetic_atom": 7.2}, {"order": "another order (0.2 μB on only 1/3 of the Y)", "energy_meV_per_magnetic_atom": 31}, {"order": "no moments", "energy_meV_per_magnetic_atom": 39}]}, "ground_state": {"method": "r²SCAN", "program": "dft", "energy_above_hull_meV_per_atom": 70}, "notes_on_the_results": {"notes": ["By their coarse meshes of k-points, the list's energies can be several meV off.", "The polarisation is averaged over about 0.1 eV, and is negative since it favours the minority spin.", "The crystal lies 70 meV per atom above another structure of this formula, one built by analogy with a form of TbMgSn, in space group I4/mmm.", "This is the lowest state found from eight collinear starts. The list's distances and energies, per Y, are from rougher runs with fewer k-points, on the structure relaxed from parallel spins. With the two compared states relaxed and with the full k-points, the best other state lies 7.6 meV per Y higher. The best other state turns over less often than the simplest orders do, as with two layers up and two down, or unevenly, as with one spin in four. Against parallel spins, the lowest of the simplest lies at +31 meV per Y with the full k-points."]}}